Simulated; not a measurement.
{"conductor": "Os2Al3 (Os2Al3 type)", "space_group": "I4/mmm (139)", "shape": "a free-standing wire along [100]", "atoms_in_the_bare_cut's_repeat": "Al4Os3", "nominal_diameter_nm_at_r²SCAN's_lattice": 0.63, "series": ["The wires of Os2Al3 (Os2Al3 type) along [100]"], "about": "The ballistic conductance counts the channels that are open along the current, with the atoms at rest. It's the most that this perfect periodic structure could pass, with ideal contacts, and isn't a resistivity: a real line conducts far less once it's longer than a mean free path, and roughness can scatter its surface's states most.", "method": "Plane-wave PAW DFT in VASP, in r²SCAN, PBEsol and RPBE, at 450 eV, with the datasets Al and Os, about 11 Å of vacuum and no dipole correction. The structure is r²SCAN's, and in PBEsol and RPBE it's scaled evenly to that method's own bulk volume, without being relaxed again. The self-consistent run, which gives the work function, has a Gaussian smearing of 0.06 eV, and k-points that span 60 Å or more. In its fixed potential we took the bands and their slopes at 96 k-points in r²SCAN, on a mesh that is 6 times as fine near the Fermi level. Our own script then continued each level linearly across its cell of that mesh, found the chemical potential at 300 K, and averaged the number of open channels over the electrons' energies. The bulk's values are calculated likewise, along the same direction. The nominal diameter and cross-section are those of a cylinder that holds the conductor's atoms at the bulk's mean volume for an atom. The excess energy is at 0 K, over as much of the bulk crystal as its atoms make, with the rest as Os metal. That is a lower bound, as the conductor may form a richer compound before it can stand beside that element. 1 fΩ m² is 10⁻¹⁵ Ω m², and one quantum is 77.5 µS.", "structure_found_by": "Of the round cuts of about this diameter through the crystal, we took the one that breaks the fewest bonds for its girth and keeps near the formula, by a count of bonds and not by DFT. It keeps r²SCAN's bulk lattice along its axis, in the shortest repeat. PBEsol relaxed all its atoms, both as cut and from a shaken start with no symmetry. The shaken one ended no lower, to within 4 meV, so r²SCAN then relaxed the other. Longer repeats and other packings weren't searched, so it needn't be the lowest form, and a real wire might reconstruct or break up. r²SCAN's relaxation has 0.1 eV of smearing, and k-points that span 80 Å or more. With those it also tried a start with parallel moments and one with mixed signs. The cell is 0.088 eV lower with moments, so it was relaxed again with them, and the other methods start from those. Each method's final run also started from larger moments, whose state is taken, with no further relaxation, if it's over 3 meV lower. r²SCAN was also searched again with its final run's settings, from parallel and mixed moments, and the lowest settled state is taken if it's over 3 meV lower, in that method alone and with no further relaxation. Another magnetic order may be lower still.", "tests": "Our sums gave free electrons' exact conductance within 1% in one, two and three dimensions, but they can miscount at a node or a small gap, usually upwards, unless the mesh there is very fine. Several metals' bulk conductances are within about 1% of those that a second code, our DFT code, gave by another method, and CoSi's and CuAl2's within 3%. A finer mesh moved most tested bulks' by at most about 1%. In six wires, of Cu, Ru, Mo, NiAl, CoSi and NbAs, a cutoff of 600 eV, 5 Å more vacuum or denser k-points in the self-consistent run moved r²SCAN's conductance by at most 1.3%, its excess energy by 0.2% and its work function by 0.09 eV (2%). Two other settings matter more. ", "lab_check": "The conductance hasn't been checked against measurements. The work functions missed our check, on 24 clean faces of ten elements, in films of 1.5 nm or more, against Derry, Kern and Worth's recommended values (as arXiv:1902.07811 quotes them). On average r²SCAN's were 0.28 eV (5.9%) off, PBEsol's 0.20 eV (4.2%) and RPBE's 0.41 eV (8.7%), mostly too low, where our mark was 5%. Their changes between faces were 38 to 43% off, against a mark of 35%, though about 89% had the right sign.", "doubts": ["Some of these results are doubtful; see the notes after them."], "results": {"r²SCAN": {"ballistic_conductance_along": {"[100]": {"in_quanta_of_2e2_over_h": 2.14, "per_area_of_the_cross_section_per_fOhm_m2": 0.539, "the_bulk's_per_fOhm_m2": 0.534, "over_the_bulk's": 1.01, "quanta_with_the_chemical_potential_shifted_by_eV": {"-0.2": 4.7, "-0.1": 2.67, "+0.1": 2.16, "+0.2": 2.63}, "percent_in_the_up_spin": 51, "conductivity_over_the_bulk's_if_all_states_had_one_lifetime": 0.55}}, "density_of_states_at_the_chemical_potential_per_eV_and_atom_of_the_conductor": 0.48, "the_bulk's_density_of_states": 0.296, "work_function_eV": 4.06, "excess_energy_eV_per_atom": 1.62, "excess_energy_per_nominal_surface_J_m2": 2.97, "moments_in_the_atoms'_spheres_muB": {"least": -0.1, "most": 0.43, "sum": 0.61}, "another_state_of_the_spins": {"from": "larger starting moments", "the_cell's_energy_over_the_state_above_eV": 0.0, "moments_muB": {"least": -0.11, "most": 0.44, "sum": 0.61}}}, "PBEsol": {"lengths_scaled_by": 0.9995, "ballistic_conductance_along": {"[100]": {"in_quanta_of_2e2_over_h": 4.32, "per_area_of_the_cross_section_per_fOhm_m2": 1.09, "the_bulk's_per_fOhm_m2": 0.558, "over_the_bulk's": 1.95, "quanta_with_the_chemical_potential_shifted_by_eV": {"-0.2": 6.5, "-0.1": 5.31, "+0.1": 3.94, "+0.2": 3.96}, "percent_in_the_up_spin": 47, "conductivity_over_the_bulk's_if_all_states_had_one_lifetime": 0.982}}, "density_of_states_at_the_chemical_potential_per_eV_and_atom_of_the_conductor": 1.08, "the_bulk's_density_of_states": 0.339, "work_function_eV": 4.11, "excess_energy_eV_per_atom": 1.669, "excess_energy_per_nominal_surface_J_m2": 3.07, "moments_in_the_atoms'_spheres_muB": {"least": 0.0, "most": 0.12, "sum": 0.27}}, "RPBE": {"lengths_scaled_by": 1.0121, "ballistic_conductance_along": {"[100]": {"in_quanta_of_2e2_over_h": 2.81, "per_area_of_the_cross_section_per_fOhm_m2": 0.69, "the_bulk's_per_fOhm_m2": 0.537, "over_the_bulk's": 1.28, "quanta_with_the_chemical_potential_shifted_by_eV": {"-0.2": 6.52, "-0.1": 4.46, "+0.1": 3.67, "+0.2": 3.51}, "percent_in_the_up_spin": 50, "conductivity_over_the_bulk's_if_all_states_had_one_lifetime": 0.582}}, "density_of_states_at_the_chemical_potential_per_eV_and_atom_of_the_conductor": 0.933, "the_bulk's_density_of_states": 0.349, "work_function_eV": 3.98, "excess_energy_eV_per_atom": 1.423, "excess_energy_per_nominal_surface_J_m2": 2.55, "moments_in_the_atoms'_spheres_muB": {"least": -0.06, "most": 0.33, "sum": 0.53}}, "PBEsol+SOC": {"no_result": "It's magnetic in PBEsol, and we added spin–orbit coupling only where there are no moments."}}, "agreement_on_the_conductance_per_area": {"[100]": {"range_across_methods_as_percent_of_their_mean": 71, "it_is": "within 3% of the bulk's in at least one method"}}, "inside_the_wire": {"about": "In r²SCAN. The shares of the conductance along [100] weigh each state by its projections on the atoms' spheres, which favour d orbitals.", "a_bond_joins_atoms_of_the_ideal_cut_within_A": 3.2, "percent_of_the_bulk's_bonds_lost": 41, "mean_change_in_a_bond's_length_percent": -2.4, "widest_distance_across_between_nuclei_A": 4.6, "percent_of_atoms_that_lost_a_bond": 100, "percent_of_the_conductance_on_those": 100}, "structure_in_r²SCAN": {"repeat_A": [[3.1062, 0.0, 0.0]], "currents'_directions": {"[100]": [1.0, 0.0, 0.0]}, "atoms_A": [["Os", 1.553, 4.692, 7.681], ["Al", 0.0, 3.03, 6.045], ["Al", 0.0, 3.026, 8.777], ["Os", 1.553, 1.669, 7.527], ["Al", 0.0, 5.77, 6.006], ["Os", 1.553, 4.498, 4.675], ["Al", 0.0, 6.016, 8.999]], "their_moments_muB": [0.21, -0.01, -0.02, 0.46, 0.01, -0.12, 0.09]}, "notes_on_the_results": {"doubts": ["It has moments in r²SCAN, unlike the bulk in these runs. r²SCAN tends to overestimate a metal's moments, so they may be too large or spurious.", "The methods differ by over half on the largest moment, which is part of their spread.", "In r²SCAN two starts ended in different states of the spins. ", "In RPBE the conductance changes by over half within 0.1 eV of the chemical potential, so a small error in the levels would move it much."]}, "run_times": ["r²SCAN relaxation of a bulk crystal, in VASP, 4 runs (2 to 5 atoms): 18 to 587 s each on 16 vCPUs (AMD EPYC, Intel Xeon).", "r²SCAN bands of a bulk crystal, in VASP (5 atoms): 2,963 s on 32 vCPUs (AMD EPYC).", "PBEsol relaxation of a bulk crystal, in VASP, 4 runs (2 to 5 atoms): 9 to 147 s each on 16 vCPUs (AMD EPYC, Intel Xeon).", "PBEsol bands of a bulk crystal, in VASP (5 atoms): 611 s on 32 vCPUs (AMD EPYC).", "RPBE relaxation of a bulk crystal, in VASP, 4 runs (2 to 5 atoms): 13 to 230 s each on 16 vCPUs (AMD EPYC, Intel Xeon).", "RPBE bands of a bulk crystal, in VASP (5 atoms): 566 s on 32 vCPUs (AMD EPYC).", "PBEsol bands with spin–orbit coupling of a bulk crystal, in VASP (5 atoms): 3,142 s on 32 vCPUs (Intel Xeon).", "PBEsol relaxation of a wire, in VASP, 2 runs (7 atoms): 51 to 58 s each on 16 vCPUs (Intel Xeon).", "r²SCAN relaxation of a wire, in VASP, 2 runs (7 atoms): 176 to 394 s each on 16 vCPUs (Intel Xeon).", "r²SCAN single point of a wire, in VASP, 5 runs (7 atoms): 169 to 406 s each on 16 vCPUs (AMD EPYC, Intel Xeon).", "r²SCAN bands of a wire, in VASP (7 atoms): 569 s on 16 vCPUs (Intel Xeon).", "r²SCAN single point of a bulk crystal, in VASP, 2 runs (2 to 5 atoms): 65 to 965 s each on 16 vCPUs (AMD EPYC).", "PBEsol bands of a wire, in VASP (7 atoms): 299 s on 16 vCPUs (AMD EPYC).", "PBEsol single point of a wire, in VASP (7 atoms): 66 s on 16 vCPUs (AMD EPYC).", "PBEsol single point of a bulk crystal, in VASP, 2 runs (2 to 5 atoms): 17 to 366 s each on 16 vCPUs (AMD EPYC, Intel Xeon).", "RPBE bands of a wire, in VASP (7 atoms): 337 s on 16 vCPUs (Intel Xeon).", "RPBE single point of a wire, in VASP (7 atoms): 103 s on 16 vCPUs (AMD EPYC).", "RPBE single point of a bulk crystal, in VASP, 2 runs (2 to 5 atoms): 18 to 613 s each on 16 vCPUs (AMD EPYC)."]}